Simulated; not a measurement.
{"formula": "HgCdS2", "space_group": "Pna2_1", "property": "piezoelectric response", "method": {"name": "r²SCAN+rVV10, from the Berry phases and stresses of strained cells, the Born charges and the vibrations at Γ, at 0 K, with the response to a field in r²SCAN", "program": "dft", "known_error": "In our tests of r²SCAN on three crystals like wurtzite, d₃₃ was 2 to 20% from the measured one, and a soft crystal's coefficients, or those whose electrons' and atoms' parts largely cancel, can be much further off."}, "notes": ["The coefficients are the independent ones of one domain, in Voigt's notation, with x along a and y in the plane of a and b. e is for a held strain, and d for a free crystal.", "The values leave out spin–orbit coupling.", "The remaining notes are on the crystal's structure and ground state.", "Without spin–orbit coupling, a narrow gap in r²SCAN+rVV10 of a compound of Sb, Te, Hg or Tl can be too wide as well as too narrow."], "structure": {"cell": {"a": 7.2, "b": 8.304, "c": 6.777}, "sites": [["Hg", "4a", 0.0834, 0.1245, 0], ["Cd", "4a", 0.0838, 0.6245, 0.0002], ["S", "4a", 0.0821, 0.6237, 0.6261], ["S", "4a", 0.0844, 0.1269, 0.6224]], "relaxed_in": "r²SCAN+rVV10", "starting_structure": "a calculated one from the Alexandria database"}, "values": {"largest_longitudinal_e_C_per_m2": 0.61, "largest_longitudinal_d_pC_per_N": 14.4, "largest_shear_d_pC_per_N": 25.1, "size_of_hydrostatic_d_pC_per_N": 1.0, "largest_longitudinal_g_mV_m_per_N": 105, "largest_thickness_coupling_k2_percent": 3.2, "largest_shear_thickness_coupling_k2_percent": 7.8, "largest_clamped_film_e31f_C_per_m2": 0.68, "largest_harvesting_figure_GPa": 3.7, "e_C_per_m2": {"e15": 0.31, "e24": 0.28, "e31": 0.37, "e32": 0.37, "e33": -0.61}, "d_pC_per_N": {"d15": 25.1, "d24": 22.9, "d31": 7.6, "d32": 7.8, "d33": -14.4}, "elastic_constants_GPa": {"C11": 82.6, "C12": 55.3, "C13": 48.1, "C22": 82.1, "C23": 48.0, "C33": 93.9, "C44": 12.4, "C55": 12.2, "C66": 13.6}}, "ground_state": {"method": "r²SCAN+rVV10", "program": "dft", "energy_above_hull_meV_per_atom": 25, "magnetic_order": "none"}, "notes_on_the_results": {"notes": ["The longitudinal e is largest in size along c, at −0.61 C/m². Of that, +0.83 comes from the electrons with the atoms held, and −1.44 from the atoms' shifts, to which the vibration at 202 cm⁻¹ (80% S and 15% Cd, by kinetic energy) gives −1.31.", "A plate's most nearly longitudinal thickness vibration has a coupling k² of up to 3.2%, with the plate's normal along c. Along it, the static permittivity with the cell held is 13.8, and the stiffness against stretching is 94 GPa. A shear thickness vibration's k² is up to 7.8%, with the normal along (x, y, z) = (0.52, 0.00, 0.86). Its motion is along (x, y, z) = (0.90, 0.00, −0.43), with an e of 0.43 C/m² in size and a stiffness at zero field of 17.8 GPa. The static permittivity along that normal is 13.7.", "In a film that its substrate holds in the plane, the transverse coefficient e₃₁,f, which is the charge on its faces for a stretch in the plane, is up to 0.68 C/m² in size, with the film's normal along c. With that normal, e₃₁,f is +0.68 C/m² for any stretch in the plane. Of the +0.68, −0.82 comes from the electrons with the atoms held, and +1.50 from the atoms' shifts, to which the vibration at 202 cm⁻¹ (80% S and 15% Cd, by kinetic energy) gives +1.37. The harvesting figure e₃₁,f²/ε is up to 3.7 GPa, with the normal along c, where the film's relative permittivity is 14.3.", "In size, the largest longitudinal d is 14.4 pC/N, along c. The largest voltage coefficient g of a plate with electrodes on its faces, which is d over the free crystal's permittivity, both along its normal, is 105 mV m/N, along c. The largest shear coefficient of any cut is 25.1 pC/N in size, with the field along a, and the shear in a plane that contains the field. The hydrostatic coefficient, which is the polarisation that an equal pressure on all sides gives, is 1.0 pC/N in size. For a field along the polar axis, in whichever sense gives the larger result, the least of the three principal strain coefficients is −7.8 pC/N."]}, "run_times": {"this_property": ["r²SCAN+rVV10 finite-difference Γ-point phonons with their ground state (16 atoms, 96 k-points): 4.2 min on 16 vCPUs (AMD EPYC).", "r²SCAN DFPT permittivity and Born charges with their ground state (16 atoms, 96 k-points, further k-points of its own for the field's response): 2.8 min on 16 vCPUs (AMD EPYC).", "r²SCAN+rVV10 single point with Berry-phase polarisation, 7 runs (16 atoms, 294 k-points): 2.5 to 4.0 min each on 16 vCPUs (AMD EPYC), summing to 21 min.", "Together these used 7.6 vCPU-hours."]}}